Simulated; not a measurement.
{"subject": "Diffusion of Ag in place of Si, with one Si vacancy, along the (211) twin boundary of WSi2 (C11b)", "series": ["Vacancies, alone or with a guest, diffusing along the (211) twin boundary of WSi2 (C11b), in which the moving element changes", "Diffusion of Ag in place of Si, with one Si vacancy, along grain boundaries of WSi2 (C11b), in which the boundary changes"], "method": "Plane-wave PAW r²SCAN, at a cutoff of 420 eV, with no spin–orbit coupling, zero-point energy, tunnelling or entropy. The periodic cell has 162 sites and one defect, 8.4 Å from its images. Its size is fixed, as are the atoms at its second boundary, 12.9 Å away. The perfect crystal's cell has 81 sites, and meshes that are about as dense. The perfect crystal's lowest form was also relaxed in r²SCAN in a cell of 432 sites. That changes its lowest energy by -0.65 eV in r²SCAN, -0.59 eV in PBEsol and -0.59 eV in RPBE, and the segregation energies count from there. The perfect crystal's barriers are still the smaller cell's. A learned potential proposed the defect's forms and the hops between them, some of several atoms at once, within about 4.5 Å of the boundary. An optimiser of ours then relaxed on r²SCAN's forces the forms that might be lowest, and the forms and saddles of the lowest routes, aiming at 0.03 eV/Å, on 4 k-points and with a Gaussian smearing of 0.25 eV. Those runs had no spin. For some lesser hop it found only a path that stays under the route's top, and no saddle. Hops in which atoms pass from site to site in a ring round the cell, or that take an antisite about half its width from the rest of the defect, were left out. Each relaxed hop was traced from end to end, in steps that move no atom by more than about 1 Å, so a short one may have no points but its ends and its top. No frequencies were calculated. Each energy is a single point on 27 k-points, with a search for lower electronic states, extrapolated from a smearing of 0.15 eV. There the program solves a few k-points and interpolates to the rest, and the search's trials take a coarser mesh. The other methods are such single points on r²SCAN's deciding structures, on 27 k-points, scaled to their own volume of WSi2: PBEsol (330 eV, lengths × 0.9988) and RPBE (330 eV, lengths × 1.011). Lengths, charges and moments are r²SCAN's. A route is a chain of hops that carries Ag on without end, at least partly along the named direction, and its migration barrier is its highest point over that defect's lowest form. A guest and its vacancy or extra atom travel together, within about half the cell's width, so routes on which they part are left out. Of the host's atoms only Si was sent from site to site, so forms and routes with antisites weren't sought, though any that turned up count. They could raise or lower the barrier. Each migration barrier counts from the lowest state in its own cell, so where the boundary binds the mover it can have a higher one than the crystal and still carry more.", "known_errors": "In random cases without a gap, a second search, twice as hard and on another potential, changed the easiest direction's value by 0.03 eV on average (2% of the mean value), and by over 0.1 eV in 4 of 32, and the other direction's by 0.02 eV on average (1% of the mean value), and by over 0.1 eV in 3 of 32. In tests, mostly of metals' grain boundaries, a new search in a cell of about twice the area changed the easiest direction's value by 0.15 eV on average (8% of the mean value), and by over 0.1 eV in 7 of 12, and the other direction's by 0.13 eV on average (6% of the mean value), and by over 0.1 eV in 3 of 11. One ordered boundary or interface at 0 K isn't a real one, which is more disordered and has many routes. In MoSi2 and WSi2 a defect's energy can converge slowly with the cell's size. So a weak binding's sign may differ at a lower coverage. ", "lab_check": "Too few measurements could be compared to pass or fail our migration barriers in conducting compounds. The mean error of r²SCAN was 1.56 eV for 3 loosely measured activation energies of guests in films of TiN (205% of their size, with all of ours too high). Such measurements disagree widely, and a film may have open gaps between its grains.", "clean_boundary": {"method": "r²SCAN", "crystal": "C11b", "disorientation_deg": 42.16, "energy_J_m2": 1.596, "excess_volume_A": 0.22, "work_of_separation_J_m2": 3.33, "roomiest_hole_radius_A": 2.23, "roomiest_hole_radius_in_the_bulk_A": 1.74, "repeat_in_coincidence_cells": 1, "found_by": "A search of 1,173 trials on interatomic potentials, ranked by the learned PET-MAD, varied the grains' slide, the boundary's number of atoms and its repeat, at the crystal's composition. r²SCAN relaxed the lowest candidates, and this is the lowest of those that ended soundly, or the simplest that ties with it."}, "in_the_perfect_crystal": [{"defect": "Ag in place of Si, with one Si vacancy", "searched": {"PET-MAD": {"starts": 42, "forms": 13, "paths": 26}, "r²SCAN": {"forms": 3, "paths": 2, "further_tops_looked_at": 1}}, "forms": [{"form": "A", "Ag": {"neighbours_A": {"Si": [2.53, 2.53, 2.66, 2.69, 2.99, 2.99], "W": [2.66, 2.67, 2.77, 2.77, 2.89]}, "next_atom_beyond_those_A": 3.31, "Voronoi_volume_A3": 15.6, "from_the_nearest_Si_site_A": 0.22, "Bader_charge_e": -0.32}, "emptiest_Si_site_before_it_was_emptied": {"neighbours_A": {"Si": [2.58, 2.63, 2.63, 2.63, 2.63, 3.21, 3.21, 3.21, 3.21], "W": [2.61, 2.61, 2.61, 2.61, 2.61]}, "next_atom_beyond_those_A": 4.12, "Voronoi_volume_A3": 13.4}, "nearest_atom_to_that_site_now_A": 2.41, "Ag_to_that_A": 2.41, "over_the_lowest_form_eV": {"r²SCAN": 0.0}}, {"form": "B", "Ag": {"neighbours_A": {"Si": [2.54, 2.55, 2.56, 2.63, 2.63], "W": [2.7, 2.71, 2.71, 2.77, 2.77]}, "next_atom_beyond_those_A": 3.18, "Voronoi_volume_A3": 14.1, "from_the_nearest_Si_site_A": 0.09, "Bader_charge_e": -0.46}, "emptiest_Si_site_before_it_was_emptied": {"neighbours_A": {"Si": [2.58, 2.63, 2.63, 2.63, 2.63, 3.21, 3.21, 3.21, 3.21], "W": [2.61, 2.61, 2.61, 2.61, 2.61]}, "next_atom_beyond_those_A": 4.12, "Voronoi_volume_A3": 13.4}, "nearest_atom_to_that_site_now_A": 2.44, "Ag_to_that_A": 3.13, "over_the_lowest_form_eV": {"r²SCAN": 0.5}}], "main_hops": [{"hop": 1, "between_forms": ["A", "A"], "atoms_that_move_A": [["Ag", 2.2]], "Ag_at_the_top": {"neighbours_A": {"W": [2.53, 2.53], "Si": [2.6, 2.6, 2.6, 2.6]}, "next_atom_beyond_those_A": 3.2, "Voronoi_volume_A3": 17.1, "Bader_charge_e": -0.21}, "top_over_its_two_ends_eV": {"r²SCAN": [0.3, 0.3]}, "top_over_the_lowest_form_eV": {"r²SCAN": 0.3}}, {"hop": 2, "between_forms": ["A", "B"], "atoms_that_move_A": [["Si", 2.39]], "Si_at_the_top": {"neighbours_A": {"W": [2.37, 2.42], "Ag": [2.53], "Si": [2.53, 2.63, 2.7]}, "next_atom_beyond_those_A": 3.01, "Voronoi_volume_A3": 16.5, "Bader_charge_e": 0.14}, "top_over_its_two_ends_eV": {"r²SCAN": [0.82, 0.32]}, "top_over_the_lowest_form_eV": {"r²SCAN": 0.82}}], "lowest_route_in_any_direction": {"hops_in_a_repeat": 10, "repeat_A": 4.54, "highest_hop": 2}}], "at_the_boundary": [{"defect": "Ag in place of Si, with one Si vacancy", "searched": {"PET-MAD": {"starts": 169, "forms": 139, "paths": 115}, "r²SCAN": {"forms": 16, "paths": 13, "further_tops_looked_at": 8}}, "forms": [{"form": "A", "Ag": {"height_A": 0.01, "neighbours_A": {"Si": [2.48, 2.54, 2.89, 2.9, 2.91], "W": [2.86, 2.91, 2.91, 2.98, 2.98]}, "next_atom_beyond_those_A": 3.51, "Voronoi_volume_A3": 17.9, "from_the_nearest_Si_site_A": 1.24, "Bader_charge_e": -0.18}, "emptiest_Si_site_before_it_was_emptied": {"height_A": 1.21, "neighbours_A": {"Si": [2.43, 2.51, 2.62, 2.67, 2.73], "W": [2.48, 2.6, 2.61, 2.67]}, "next_atom_beyond_those_A": 3.06, "Voronoi_volume_A3": 13.9}, "nearest_atom_to_that_site_now_A": 1.25, "Ag_to_that_A": 1.25, "over_the_lowest_form_eV": {"r²SCAN": 0.0}}, {"form": "B", "Ag": {"height_A": 0.18, "neighbours_A": {"Si": [2.49, 2.5, 2.76, 2.86, 3.08], "W": [2.7, 2.76, 2.83, 2.98, 3.04]}, "next_atom_beyond_those_A": 3.36, "Voronoi_volume_A3": 16.9, "from_the_nearest_Si_site_A": 0.28, "Bader_charge_e": -0.35}, "emptiest_Si_site_before_it_was_emptied": {"height_A": 1.21, "neighbours_A": {"Si": [2.43, 2.51, 2.62, 2.67, 2.73], "W": [2.48, 2.6, 2.61, 2.67]}, "next_atom_beyond_those_A": 3.06, "Voronoi_volume_A3": 13.9}, "nearest_atom_to_that_site_now_A": 2.23, "Ag_to_that_A": 2.48, "over_the_lowest_form_eV": {"r²SCAN": 0.61}}, {"form": "C", "Ag": {"height_A": 0.02, "neighbours_A": {"Si": [2.52, 2.65, 2.69, 2.7, 2.75], "W": [2.77, 2.77, 2.81, 2.84]}, "next_atom_beyond_those_A": 3.14, "Voronoi_volume_A3": 15.9, "from_the_nearest_Si_site_A": 0.06, "Bader_charge_e": -0.24}, "emptiest_Si_site_before_it_was_emptied": {"height_A": 2.45, "neighbours_A": {"Si": [2.58, 2.59, 2.64, 2.66, 2.78, 3.09, 3.18, 3.2, 3.24], "W": [2.58, 2.61, 2.62, 2.63, 2.74]}, "next_atom_beyond_those_A": 4.09, "Voronoi_volume_A3": 13.9}, "nearest_atom_to_that_site_now_A": 2.42, "Ag_to_that_A": 4.54, "over_the_lowest_form_eV": {"r²SCAN": 1.31}}, {"form": "D", "Ag": {"height_A": 0.03, "neighbours_A": {"Si": [2.57, 2.66, 2.69, 2.73, 2.76, 3.06, 3.14], "W": [2.78, 2.81, 2.81, 2.83, 3.2, 3.28]}, "next_atom_beyond_those_A": 3.63, "Voronoi_volume_A3": 16.0, "from_the_nearest_Si_site_A": 0.12, "Bader_charge_e": -0.23}, "emptiest_Si_site_before_it_was_emptied": {"height_A": 1.99, "neighbours_A": {"Si": [2.4, 2.58, 2.62, 2.63, 2.64], "W": [2.58, 2.6, 2.61, 2.63, 2.65]}, "next_atom_beyond_those_A": 3.23, "Voronoi_volume_A3": 13.4}, "nearest_atom_to_that_site_now_A": 1.93, "Ag_to_that_A": 3.66, "over_the_lowest_form_eV": {"r²SCAN": 1.32}}, {"form": "E", "Ag": {"height_A": 0.98, "neighbours_A": {"Si": [2.29, 2.71, 2.76, 2.8], "W": [2.63, 2.7, 2.77, 2.9]}, "next_atom_beyond_those_A": 3.17, "Voronoi_volume_A3": 17.2, "from_the_nearest_Si_site_A": 0.36, "Bader_charge_e": -0.44}, "emptiest_Si_site_before_it_was_emptied": {"height_A": 0.0, "neighbours_A": {"Si": [2.57, 2.67, 2.67, 2.73, 2.73], "W": [2.63, 2.63, 2.7, 2.75]}, "next_atom_beyond_those_A": 3.18, "Voronoi_volume_A3": 15.3}, "nearest_atom_to_that_site_now_A": 2.31, "Ag_to_that_A": 2.41, "over_the_lowest_form_eV": {"r²SCAN": 1.6}}], "main_hops": [{"hop": 1, "between_forms": ["E", "B"], "atoms_that_move_A": [["Ag", 2.17]], "Ag_at_the_top": {"height_A": 0.75, "neighbours_A": {"Si": [2.27], "W": [2.51, 2.67, 2.69]}, "next_atom_beyond_those_A": 3.07, "Voronoi_volume_A3": 18.7, "Bader_charge_e": -0.48}, "top_over_its_two_ends_eV": {"r²SCAN": [0.05, 1.04]}, "top_over_the_lowest_form_eV": {"r²SCAN": 1.65}}, {"hop": 2, "between_forms": ["one that isn't listed", "one that isn't listed"], "atoms_that_move_A": [["Si", 2.78]], "Si_at_the_top": {"height_A": 1.57, "neighbours_A": {"Si": [2.21], "Ag": [2.36], "W": [2.49, 2.54, 2.61]}, "next_atom_beyond_those_A": 2.9, "Voronoi_volume_A3": 16.5}, "top_over_the_lowest_form_eV": {"r²SCAN": 2.09}}, {"hop": 3, "between_forms": ["D", "C"], "atoms_that_move_A": [["Si", 2.23]], "Si_at_the_top": {"height_A": 2.14, "neighbours_A": {"W": [2.42, 2.43, 2.44, 2.46]}, "next_atom_beyond_those_A": 2.91, "Voronoi_volume_A3": 17.4, "Bader_charge_e": -0.08}, "top_over_its_two_ends_eV": {"r²SCAN": [0.79, 0.8]}, "top_over_the_lowest_form_eV": {"r²SCAN": 2.12}}], "lowest_route_along_[1-20]": {"hops_in_a_repeat": 9, "repeat_A": {"[1-20]": 2.15, "[21-5]": 3.97}, "highest_hop": 3, "migration_barrier_eV": {"r²SCAN": 2.12, "PBEsol": 2.08, "RPBE": 1.92}}, "lowest_route_along_[21-5]": {"hops_in_a_repeat": 9, "repeat_A": {"[1-20]": 2.15, "[21-5]": 3.97}, "highest_hop": 3, "migration_barrier_eV": {"r²SCAN": 2.12, "PBEsol": 2.08, "RPBE": 1.92}}}], "result": {"along [1-20]": {"migration_barrier_eV": {"r²SCAN": 2.12, "PBEsol": 2.08, "RPBE": 1.92}}, "along [21-5]": {"migration_barrier_eV": {"r²SCAN": 2.12, "PBEsol": 2.08, "RPBE": 1.92}}, "segregation_energy_eV_negative_if_bound": {"r²SCAN": -2.24, "PBEsol": -2.06, "RPBE": -1.85}, "log10_rates": {"about": "The common logarithm of (kT/h) exp(−E/kT), per second, with that migration barrier as E. The prefactor is assumed, and entropies and correlation are left out, so it may be off by a few powers of ten. It's for a defect that is already there.", "at_100_C": {"easiest direction": {"r²SCAN": -15.7, "PBEsol": -15.2, "RPBE": -13.0, "spread": 2.7}}, "at_400_C": {"easiest direction": {"r²SCAN": -2.7, "PBEsol": -2.4, "RPBE": -1.2, "spread": 1.5}}}}, "structures": {"of": "Ag in place of Si, with one Si vacancy, at the boundary, relaxed in r²SCAN", "cell_A": [[9.3358, 3.9674, 0.0], [-2.8725, 7.9348, 0.0], [0.0, 0.0, 25.8618]], "boundary_at_z_A": 12.93, "symbols": "W W W W W W W W W Si Si Si Si Si Si Si Si Si Si Si Si Si Si Si Si Si Si W W W W W W W W W W W W W W W W W W W W W W W W W W W W W W W W W W W W W W W W W W W W W Si Si Si Si Si Si Si Si Si Si Si Si Si Si Si Si Si Si Si Si Si Si Si Si Si Si Si Si Si Si Si Si Si Si Si Si Si Si Si Si Si Si Si Si Si Si Si Si Si Si Si Si Si Si Si Si Si Si Si Si Si Si Si Si Si Si Si Si Si Si Si Si Si Si Si Si Si Si Si Si Si Si Si Si Si Si Si Si Ag", "lowest_form_A": [[5.83, -1.08, 0.0], [2.89, -0.89, 1.57], [2.89, -0.89, 24.29], [7.98, 2.88, 0.0], [5.04, 3.08, 1.57], [5.04, 3.08, 24.29], [10.14, 6.85, 0.0], [7.2, 7.05, 1.57], [7.2, 7.05, 24.29], [1.05, 0.14, 0.0], [3.85, -2.56, 0.0], [2.86, 1.69, 1.21], [5.04, 0.48, 1.99], [5.04, 0.48, 23.87], [2.86, 1.69, 24.65], [3.21, 4.11, 0.0], [6.0, 1.41, 0.0], [5.01, 5.66, 1.21], [7.2, 4.45, 1.99], [7.2, 4.45, 23.87], [5.01, 5.66, 24.65], [5.36, 8.08, 0.0], [8.16, 5.38, 0.0], [7.16, 9.62, 1.21], [9.35, 8.41, 1.99], [9.35, 8.41, 23.87], [7.16, 9.62, 24.65], [2.15, 3.31, 2.96], [4.31, -0.4, 4.35], [1.45, -0.13, 5.77], [5.75, 0.12, 7.19], [2.88, 0.39, 8.6], [5.06, -3.34, 9.98], [4.32, 0.93, 11.43], [1.33, 1.11, 12.93], [4.31, 0.94, 14.44], [5.06, -3.34, 15.89], [2.87, 0.39, 17.27], [5.74, 0.12, 18.67], [1.44, -0.13, 20.09], [4.31, -0.4, 21.51], [2.14, 3.31, 22.9], [4.3, 7.28, 2.96], [6.47, 3.57, 4.35], [3.6, 3.84, 5.78], [7.91, 4.09, 7.17], [5.05, 4.36, 8.6], [7.21, 0.64, 9.99], [6.49, 4.84, 11.36], [3.71, 5.01, 12.93], [6.48, 4.84, 14.5], [7.2, 0.64, 15.86], [5.04, 4.36, 17.26], [7.9, 4.09, 18.69], [3.6, 3.84, 20.08], [6.46, 3.57, 21.51], [4.3, 7.28, 22.9], [6.46, 11.25, 2.96], [8.62, 7.54, 4.35], [5.75, 7.8, 5.78], [10.06, 8.06, 7.17], [7.19, 8.32, 8.59], [9.37, 4.61, 9.97], [8.55, 8.79, 11.38], [5.68, 9.02, 12.93], [8.54, 8.79, 14.48], [9.36, 4.61, 15.89], [7.18, 8.33, 17.28], [10.05, 8.06, 18.69], [5.75, 7.8, 20.09], [8.62, 7.54, 21.52], [6.45, 11.25, 22.9], [5.06, -2.06, 2.46], [2.14, 0.74, 3.44], [4.32, 2.17, 3.87], [4.31, -2.95, 4.86], [1.45, 2.44, 5.28], [3.6, 1.27, 6.26], [3.6, -1.27, 6.74], [5.75, -2.44, 7.7], [2.88, 2.96, 8.15], [2.91, -2.18, 9.14], [5.02, -0.77, 9.64], [2.14, 2.06, 10.52], [2.22, -0.5, 10.96], [6.24, -0.2, 12.98], [3.29, 2.61, 12.93], [2.21, -0.5, 14.9], [2.14, 2.06, 15.35], [5.01, -0.77, 16.23], [2.9, -2.18, 16.72], [2.88, 2.96, 17.71], [5.74, -2.44, 18.16], [3.6, -1.27, 19.13], [3.59, 1.27, 19.6], [1.45, 2.44, 20.58], [4.3, -2.95, 21.0], [4.32, 2.17, 21.99], [2.13, 0.74, 22.43], [5.06, -2.06, 23.4], [7.22, 1.9, 2.46], [4.29, 4.71, 3.44], [6.47, 6.14, 3.87], [6.46, 1.01, 4.86], [3.6, 6.4, 5.29], [5.75, 5.23, 6.25], [5.75, 2.7, 6.72], [7.9, 1.52, 7.68], [5.03, 6.91, 8.13], [5.03, 1.77, 9.1], [7.23, 3.22, 9.52], [4.23, 6.03, 10.56], [4.34, 3.48, 10.96], [6.52, 2.27, 11.72], [8.32, 3.83, 12.93], [5.59, 6.52, 12.93], [6.51, 2.28, 14.14], [4.33, 3.48, 14.91], [4.22, 6.03, 15.3], [7.22, 3.22, 16.35], [5.02, 1.77, 16.76], [5.03, 6.91, 17.74], [7.9, 1.52, 18.18], [5.75, 2.7, 19.14], [5.74, 5.24, 19.61], [3.6, 6.4, 20.57], [6.46, 1.01, 21.0], [6.47, 6.14, 21.99], [4.29, 4.71, 22.42], [7.22, 1.9, 23.4], [9.37, 5.87, 2.46], [6.44, 8.68, 3.43], [8.63, 10.11, 3.87], [8.62, 4.98, 4.85], [5.76, 10.37, 5.28], [7.91, 9.2, 6.25], [7.91, 6.66, 6.71], [10.06, 5.5, 7.68], [7.21, 10.88, 8.12], [7.2, 5.76, 9.08], [9.38, 7.2, 9.53], [6.45, 9.99, 10.49], [6.48, 7.45, 10.94], [8.67, 6.25, 11.7], [10.52, 7.88, 12.94], [7.66, 10.52, 12.93], [8.66, 6.25, 14.16], [6.48, 7.45, 14.92], [6.44, 9.99, 15.37], [9.37, 7.2, 16.33], [7.19, 5.76, 16.78], [7.2, 10.88, 17.75], [10.06, 5.5, 18.18], [7.91, 6.66, 19.15], [7.9, 9.2, 19.61], [5.76, 10.37, 20.58], [8.62, 4.98, 21.01], [8.63, 10.11, 21.99], [6.44, 8.68, 22.43], [9.37, 5.87, 23.41], [4.08, -1.54, 12.94]], "top_of_the_easiest_route_A": [[5.83, -1.08, 0.0], [2.89, -0.89, 1.57], [2.89, -0.89, 24.29], [7.98, 2.88, 0.0], [5.04, 3.08, 1.57], [5.04, 3.08, 24.29], [10.14, 6.85, 0.0], [7.2, 7.05, 1.57], [7.2, 7.05, 24.29], [1.05, 0.14, 0.0], [3.85, -2.56, 0.0], [2.86, 1.69, 1.21], [5.04, 0.48, 1.99], [5.04, 0.48, 23.87], [2.86, 1.69, 24.65], [3.21, 4.11, 0.0], [6.0, 1.41, 0.0], [5.01, 5.66, 1.21], [7.2, 4.45, 1.99], [7.2, 4.45, 23.87], [5.01, 5.66, 24.65], [5.36, 8.08, 0.0], [8.16, 5.38, 0.0], [7.16, 9.62, 1.21], [9.35, 8.41, 1.99], [9.35, 8.41, 23.87], [7.16, 9.62, 24.65], [2.15, 3.31, 2.95], [4.32, -0.4, 4.33], [1.45, -0.13, 5.76], [5.76, 0.12, 7.13], [2.89, 0.39, 8.55], [5.09, -3.32, 9.94], [4.24, 0.9, 11.27], [1.34, 1.09, 12.95], [4.19, 0.91, 14.58], [5.01, -3.32, 15.89], [2.85, 0.38, 17.31], [5.73, 0.13, 18.72], [1.43, -0.13, 20.11], [4.3, -0.4, 21.53], [2.14, 3.31, 22.91], [4.31, 7.28, 2.94], [6.48, 3.57, 4.33], [3.61, 3.83, 5.75], [7.92, 4.1, 7.15], [5.06, 4.35, 8.55], [7.11, 0.63, 9.89], [6.53, 4.73, 11.38], [3.56, 4.94, 12.95], [6.43, 4.84, 14.5], [7.16, 0.64, 15.94], [5.01, 4.36, 17.3], [7.88, 4.1, 18.72], [3.58, 3.84, 20.11], [6.46, 3.57, 21.53], [4.3, 7.28, 22.91], [6.46, 11.25, 2.95], [8.63, 7.54, 4.33], [5.76, 7.8, 5.75], [10.08, 8.06, 7.15], [7.24, 8.3, 8.52], [9.36, 4.67, 9.98], [8.81, 8.82, 11.44], [5.74, 9.09, 13.11], [8.61, 8.83, 14.53], [9.33, 4.62, 15.92], [7.16, 8.32, 17.29], [10.04, 8.06, 18.71], [5.74, 7.8, 20.1], [8.61, 7.54, 21.53], [6.45, 11.25, 22.91], [5.07, -2.06, 2.44], [2.14, 0.74, 3.43], [4.33, 2.17, 3.86], [4.32, -2.95, 4.84], [1.46, 2.44, 5.27], [3.61, 1.26, 6.23], [3.61, -1.28, 6.7], [5.77, -2.44, 7.65], [2.89, 2.95, 8.09], [2.89, -2.18, 9.07], [5.07, -0.77, 9.5], [2.14, 2.06, 10.48], [2.14, -0.5, 10.9], [4.44, -1.66, 11.7], [3.38, 2.52, 12.9], [4.32, -1.68, 14.14], [2.11, -0.49, 14.91], [2.1, 2.06, 15.39], [5.04, -0.75, 16.34], [2.85, -2.17, 16.8], [2.86, 2.95, 17.76], [5.73, -2.44, 18.2], [3.58, -1.27, 19.17], [3.58, 1.27, 19.63], [1.44, 2.44, 20.6], [4.3, -2.95, 21.02], [4.31, 2.17, 22.0], [2.13, 0.74, 22.44], [5.06, -2.06, 23.42], [7.22, 1.9, 2.44], [4.3, 4.71, 3.42], [6.48, 6.14, 3.86], [6.48, 1.02, 4.84], [3.62, 6.4, 5.26], [5.76, 5.24, 6.24], [5.77, 2.69, 6.7], [7.93, 1.52, 7.66], [5.07, 6.91, 8.11], [5.03, 1.81, 9.04], [7.29, 3.18, 9.51], [4.4, 6.02, 10.49], [4.35, 3.47, 10.94], [6.54, 2.22, 11.7], [8.3, 3.76, 13.01], [5.62, 6.59, 12.67], [6.44, 2.24, 14.17], [4.29, 3.47, 14.92], [4.27, 6.03, 15.3], [7.18, 3.22, 16.35], [5.0, 1.79, 16.81], [5.02, 6.91, 17.76], [7.88, 1.53, 18.21], [5.73, 2.7, 19.16], [5.73, 5.24, 19.63], [3.59, 6.41, 20.6], [6.45, 1.02, 21.02], [6.46, 6.14, 22.0], [4.28, 4.71, 22.44], [7.22, 1.9, 23.42], [9.38, 5.87, 2.45], [6.45, 8.68, 3.43], [8.63, 10.11, 3.86], [8.63, 4.98, 4.84], [5.77, 10.37, 5.27], [7.91, 9.21, 6.24], [7.92, 6.65, 6.71], [10.06, 5.49, 7.67], [7.18, 10.86, 8.19], [7.17, 5.78, 9.1], [9.39, 7.18, 9.54], [6.47, 8.84, 10.8], [8.6, 6.27, 11.72], [10.54, 7.75, 13.06], [7.65, 10.5, 12.86], [8.64, 6.24, 14.15], [6.43, 7.43, 14.89], [6.42, 9.99, 15.41], [9.34, 7.19, 16.36], [7.15, 5.76, 16.79], [7.17, 10.88, 17.77], [10.03, 5.5, 18.21], [7.89, 6.66, 19.16], [7.88, 9.2, 19.63], [5.74, 10.37, 20.6], [8.6, 4.99, 21.02], [8.62, 10.11, 22.0], [6.44, 8.68, 22.44], [9.37, 5.87, 23.42], [6.21, -0.19, 12.95]]}, "run_times": ["search for forms and paths on the learned potential PET-MAD (161 atoms): 1,260 s on 16 vCPUs (Intel Xeon).", "force constants on the learned potential PET-MAD, from which DFT's optimiser starts, 7 runs (161 atoms): 61 to 285 s each on 8 vCPUs (AMD EPYC, Intel Xeon).", "r²SCAN relaxations of forms, paths and saddles in the DFT code, 11 runs (161 atoms): 10 to 122 s each on one H100.", "search for forms and paths on the learned potential PET-MAD, 14 runs (80 to 161 atoms): 2 to 279 s each on 8 vCPUs (AMD EPYC, Intel Xeon).", "r²SCAN single point, with a search for lower electronic states, in the DFT code, 11 runs (161 to 432 atoms): 29 to 89 s each on one H100.", "PBEsol stresses of the perfect crystal, for its lattice, in the DFT code (3 atoms): 22 s on 16 vCPUs (AMD EPYC).", "PBEsol single point, with a search for lower electronic states, in the DFT code, 5 runs (161 to 432 atoms): 17 to 29 s each on one H100.", "RPBE stresses of the perfect crystal, for its lattice, in the DFT code (3 atoms): 25 s on 16 vCPUs (AMD EPYC).", "RPBE single point, with a search for lower electronic states, in the DFT code, 6 runs (161 to 432 atoms): 17 to 31 s each on one H100.", "PBEsol single point, with a search for lower electronic states, in the DFT code (162 atoms): 15 s on one H200.", "r²SCAN relaxations of forms, paths and saddles in the DFT code, 3 runs (80 atoms): 227 to 490 s each on 8 vCPUs (AMD EPYC 9755).", "r²SCAN single point, with a search for lower electronic states, in the DFT code, 6 runs (80 to 81 atoms): 241 to 395 s each on 8 vCPUs (AMD EPYC, AMD EPYC 9755).", "PBEsol single point, with a search for lower electronic states, in the DFT code, 4 runs (80 to 81 atoms): 87 to 137 s each on 8 vCPUs (AMD EPYC, AMD EPYC 9755).", "RPBE single point, with a search for lower electronic states, in the DFT code, 4 runs (80 to 81 atoms): 119 to 137 s each on 8 vCPUs (AMD EPYC, AMD EPYC 9755).", "r²SCAN relaxation (80 atoms): 53 s on 8 vCPUs (AMD EPYC 9755).", "r²SCAN relaxation (431 atoms): 16 s on one H100."]}